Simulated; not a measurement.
{"formula": "ZnWO4", "space_group": "P2/c", "property": "the optical frequencies, with the atoms that move in each", "method": {"name": "lattice dynamics at Γ, starting from the crystal as relaxed in revPBE", "program": "our DFT code", "run_in": "revPBE", "as_run": ["Our DFT code calculated the vibrations at Γ by perturbation theory in revPBE, for the relaxed crystal."], "in_general": "The harmonic frequencies at the zone centre of the primitive cell are calculated in the ground state's own method and magnetic order, for a metal or an insulator. They leave out the longitudinal shift, anharmonicity and the rest of the zone, so they can't show that a crystal is stable. Against 15 or more crystals' measurements, r²SCAN's and HSE06's highest frequency was typically 2 or 3% off, more if soft. Our DFT code gives the force constants, or VASP the forces on displaced atoms, from which our own scripts take them. The scripts impose the crystal's symmetry and the acoustic sum rule, and find the modes."}, "notes": ["Our DFT code calculated the vibrations at Γ by perturbation theory in revPBE, for the relaxed crystal."], "values": {"lowest_optical_vibration_at_Γ_in_cm⁻¹": 66, "highest_vibration_at_Γ_without_the_longitudinal_shift_in_cm⁻¹": 852}, "structure": {"cell": {"a": 4.786, "b": 5.948, "c": 4.962, "beta": 91.7}, "sites": [["Zn", "2e", 0, 0.1938, 0.25], ["W", "2f", 0.5, 0.6803, 0.25], ["O", "4g", 0.2471, 0.1328, 0.592], ["O", "4g", 0.2862, 0.3958, 0.0586]], "relaxed_in": "revPBE", "starting_structure": "a measured one from the Crystallography Open Database"}, "notes_on_the_results": {"notes": ["Optical vibrations at Γ in cm⁻¹, each with the element that has the largest share of its kinetic energy: 66 (72% W), 97 (83% Zn), 106 (79% Zn), 113 (51% Zn), 117 (73% Zn), 160 (74% W), 160 (73% Zn), 162 (73% Zn), 179 (69% O), 225 (82% O), 253 (98% O), 262 (42% W), 262 (85% O), 271 (66% O), 293 (99% O), 301 (98% O), 325 (81% O), 332 (89% O), 335 (97% O), 383 (98% O), 399 (100% O), 413 (97% O), 468 (98% O), 470 (97% O), 500 (100% O), 522 (89% O), 619 (95% O), 629 (97% O), 669 (96% O), 724 (89% O), 743 (91% O), 818 (99% O), 852 (96% O). In a polar crystal these are the transverse frequencies.", "Each element's frequency in cm⁻¹, if one of its atoms moved in every primitive cell, all in step, with the other atoms held, as a root mean square over sites and directions: Zn 149, W 243 and O 485. The root mean square of all the frequencies at Γ, with the three acoustic ones as zero, is 413 cm⁻¹."]}, "run_times": {"this_calculation": ["Our DFT code, revPBE DFPT Γ-point phonons with their ground state (12 atoms, 96 k-points): 45 s on 16 vCPUs (Intel Xeon)."]}}